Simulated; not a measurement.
{"formula": "Ni3IrZn4", "space_group": "Pmmm", "property": "relaxed structure and formation energy", "method": {"name": "r²SCAN", "program": "dft", "known_error": "On alloys and other crystals with few anions or none in our tests, it missed measured formation enthalpies by 0.05 eV per atom and volumes by 1.5% on average. Its competing phases and elements may have used any of our builds. Put on one zero, their energies agreed within 0.13 meV per atom in nine of ten, but about one magnetic run in fifty ended in another state."}, "notes": ["A learned potential took the relaxation's first steps, and DFT finished it. No distortion of lower symmetry was looked for, except any that an order of spins or orbitals brings, so the crystal may be unstable against one.", "The values with spin–orbit coupling rest on a further run, with no atom moved. All the others leave it out.", "The hull is built from a list of measured and predicted phases of these elements, in the same method. Most of those were relaxed by a learned potential and then loosely by DFT, which in a few left the potential's cell as it was.", "In our tests the cohesive energies of 22 transition metals missed by 0.4 eV per atom on average, and a compound carries its elements' errors in proportion.", "The states at the Fermi level are averaged over about 0.1 eV.", "A label such as Ni1 counts that element's sites, in the structure's order.", "The formation energy is relative to ferromagnetic fcc Ni, fcc Ir and hcp Zn.", "Our list of phases has no other structure of this formula, so none was compared."], "values": {"formation_energy_eV_per_atom": -0.25, "energy_above_hull_meV_per_atom": 4, "cohesive_energy_eV_per_atom": 3.62, "band_gap_eV": 0.0, "states_at_fermi_level_per_eV_per_atom": 0.27, "unenhanced_sommerfeld_coefficient_mJ_per_K2_per_mol_of_atoms": 0.64, "density_g_per_cm3": 10.77, "volume_Å3_per_atom": 12.14, "magnetic_order": "none", "formation_energy_with_spin_orbit_eV_per_atom": -0.246, "band_gap_with_spin_orbit_eV": 0.0, "states_at_fermi_level_with_spin_orbit_per_eV_per_atom": 0.28, "dimensions_of_bonding": 3, "is_polar": false, "nearest_neighbours_Å": {"Ni–Zn": 2.44, "Ir–Zn": 2.52}, "neighbours": {"Ni1": "8 Zn (4 at 2.44 and 4 at 2.52 Å) and 4 Ni at 2.80 Å", "Ni2": "8 Zn (2 at 2.47, 4 at 2.52 and 2 at 2.54 Å), 2 Ni at 2.80 Å and 2 Ir at 2.86 Å", "Ir": "8 Zn (4 at 2.52 and 4 at 2.57 Å), 4 Ni at 2.86 Å and 2 Ir at 3.04 Å", "Zn1": "8 Ni (4 at 2.47 and 4 at 2.52 Å) and 4 Zn at 2.77 Å", "Zn2": "4 Ir at 2.52 Å, 4 Ni at 2.54 Å and 4 Zn at 2.88 Å", "Zn3": "6 Ni (2 at 2.44 and 4 at 2.52 Å), 2 Ir at 2.57 Å and 4 Zn (2 at 2.77 and 2 at 2.88 Å)"}, "lowest_mixture_of_other_formulas": [{"formula": "NiZn", "space_group": "P4/mmm", "share_of_atoms": 0.5, "formation_energy_eV_per_atom": -0.254, "structure_is_from": "the Materials Project"}, {"formula": "NiIrZn2", "space_group": "P4/mmm", "share_of_atoms": 0.5, "formation_energy_eV_per_atom": -0.256, "structure_is_from": "Alexandria"}], "energy_above_that_mixture_meV_per_atom": 4}, "structure": {"cell": {"a": 3.036, "b": 4.012, "c": 7.973}, "sites": [["Ni", "1a", 0, 0, 0], ["Ni", "2r", 0, 0.5, 0.2441], ["Ir", "1c", 0, 0, 0.5], ["Zn", "1f", 0.5, 0.5, 0], ["Zn", "1h", 0.5, 0.5, 0.5], ["Zn", "2s", 0.5, 0, 0.2401]], "relaxed_in": "r²SCAN", "before_relaxation": {"source": "a calculated one from the Alexandria database", "space_group": "Pmmm", "cell": {"a": 3.072, "b": 4.073, "c": 8.095}, "sites": [["Ni", "1a", 0, 0, 0], ["Ni", "2r", 0, 0.5, 0.245], ["Ir", "1c", 0, 0, 0.5], ["Zn", "1f", 0.5, 0.5, 0], ["Zn", "1h", 0.5, 0.5, 0.5], ["Zn", "2s", 0.5, 0, 0.2408]]}}, "notes_on_the_results": {"notes": ["The relaxed crystal is itself among the listed phases, one from Alexandria.", "No lower state came from starting with parallel spins."]}, "run_times": {"relaxation_and_ground_state": ["The learned potential PET-OMat, first guess at the structure, which DFT may not use (8 atoms): 8 s on 4 vCPUs (AMD EPYC).", "r²SCAN single point, 5 runs (8 atoms): from 9 s (80 k-points, spin-polarised) to 20 s (864 k-points) on 4 vCPUs (AMD EPYC), summing to 69 s.", "r²SCAN relaxation, 2 runs (8 atoms): 8 s (378 k-points, 5 steps) and 15 s (864 k-points, 4 steps) on 16 vCPUs (AMD EPYC).", "r²SCAN single point with band energies (8 atoms, 448 k-points, bands at 380 k-points): 8 s on 16 vCPUs (AMD EPYC).", "r²SCAN single point with density of states (8 atoms, 216 k-points, 1,728-point k-mesh for the density of states): 19 s on 4 vCPUs (AMD EPYC).", "r²SCAN+SOC single point with density of states (8 atoms, 216 k-points, 1,728-point k-mesh for the density of states): 31 s on 16 vCPUs (AMD EPYC).", "Together these used 23 vCPU-minutes."]}}